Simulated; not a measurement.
{"formula": "Be2(BO3)(OH)", "space_group": "Pbca", "property": "spin–orbit splittings at the band edges", "method": {"name": "r²SCAN with spin–orbit coupling", "program": "dft", "known_error": "In our tests on 11 semiconductors with no atom heavier than tellurium, r²SCAN's split-off energies were typically 5% under the measured ones (in Carrier and Wei, arXiv:cond-mat/0403409), while its gaps are usually too narrow, and its spin splittings have had only one test against measurement (Sakano et al., arXiv:1205.3005)."}, "notes": ["The bands, and so the gap, were made self-consistent with spin–orbit coupling, with no atom moved.", "The crystal has an inversion, which with time reversal keeps every level twofold, so no band's spins are split.", "The remaining notes are on the crystal's structure and ground state.", "The gap in r²SCAN is typically 20 to 30% too narrow, by our tests."], "values": {"r²SCAN_gap_without_the_coupling_eV": 6.54, "r²SCAN_gap_with_the_coupling_eV": 6.54, "valence_top_at": "Γ", "conduction_bottom_at": "Γ", "valence_spin_splitting_meV": 0, "valence_spin_splitting_coefficient_α_eV_Å": 0, "conduction_spin_splitting_meV": 0, "conduction_spin_splitting_coefficient_α_eV_Å": 0}, "structure": {"cell": {"a": 4.426, "b": 9.762, "c": 12.139}, "sites": [["Be", "8c", 0.2227, 0.2365, 0.068], ["Be", "8c", 0.24, 0.0015, 0.1889], ["H", "8c", 0.0396, 0.186, 0.7237], ["B", "8c", 0.2267, 0.1057, 0.3933], ["O", "8c", 0.0825, 0.6, 0.1026], ["O", "8c", 0.1173, 0.687, 0.4658], ["O", "8c", 0.1187, 0.5368, 0.3125], ["O", "8c", 0.2051, 0.1618, 0.6746]], "relaxed_in": "r²SCAN", "starting_structure": "a calculated one from the Materials Project"}, "ground_state": {"method": "r²SCAN", "program": "dft", "energy_above_hull_meV_per_atom": 0, "magnetic_order": "none"}, "notes_on_the_results": {"notes": ["Without the coupling, neither edge is a threefold level that lies clear of the other bands, so no split-off energy is given."]}, "run_times": {"this_property": ["r²SCAN+SOC single point with band energies (64 atoms, 20 k-points, with a search for the band edges over many further k-points): 31 s on 16 vCPUs (AMD EPYC)."]}}